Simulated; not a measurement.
{"formula": "Ti2Nb6Ru", "space_group": "C2/m", "property": "relaxed structure and formation energy", "method": {"name": "r²SCAN", "program": "dft", "known_error": "On alloys and other crystals with few anions or none in our tests, it missed measured formation enthalpies by 0.05 eV per atom and volumes by 1.5% on average. Its competing phases and elements may have used any of our builds. Put on one zero, their energies agreed within 0.13 meV per atom in nine of ten, but about one magnetic run in fifty ended in another state."}, "notes": ["A learned potential took the relaxation's first steps, and DFT finished it. No distortion of lower symmetry was looked for, except any that an order of spins or orbitals brings, so the crystal may be unstable against one.", "The hull is built from a list of measured and predicted phases of these elements, in the same method. Most of those were relaxed by a learned potential and then loosely by DFT, which in a few left the potential's cell as it was.", "In our tests the cohesive energies of 22 transition metals missed by 0.4 eV per atom on average, and a compound carries its elements' errors in proportion.", "The states at the Fermi level are averaged over about 0.1 eV.", "A label such as Nb1 counts that element's sites, in the structure's order.", "The formation energy is relative to ω-Ti (lower in r²SCAN than its usual form), bcc Nb and hcp Ru.", "Our list of phases has no other structure of this formula, so none was compared."], "values": {"formation_energy_eV_per_atom": -0.121, "energy_above_hull_meV_per_atom": 70, "cohesive_energy_eV_per_atom": 6.15, "band_gap_eV": 0.0, "states_at_fermi_level_per_eV_per_atom": 1.12, "unenhanced_sommerfeld_coefficient_mJ_per_K2_per_mol_of_atoms": 2.64, "density_g_per_cm3": 8.11, "volume_Å3_per_atom": 17.16, "magnetic_order": "none", "dimensions_of_bonding": 3, "is_polar": false, "nearest_neighbours_Å": {"Ti–Ru": 2.57, "Nb–Nb": 2.7}, "neighbours": {"Ti": "1 Ru at 2.57 Å, 1 Ti at 2.77 Å and 11 Nb at 2.80 to 3.33 Å", "Nb1": "9 Nb (6 at 2.70 to 2.89 and 3 at 3.27 to 3.29 Å), 1 Ru at 2.81 Å and 4 Ti (1 at 2.90, 1 at 3.14 and 2 at 3.33 Å)", "Nb2": "9 Nb (5 at 2.70 to 2.84 and 4 at 3.24 to 3.29 Å), 3 Ti (2 at 2.80 and 1 at 2.87 Å) and 2 Ru at 3.25 Å", "Nb3": "8 Nb at 2.70 to 3.28 Å, 2 Ru at 2.84 Å and 4 Ti (2 at 2.92 and 2 at 3.15 Å)", "Ru": "2 Ti at 2.57 Å and 10 Nb (2 at 2.81, 4 at 2.84 and 4 at 3.25 Å)"}, "lowest_mixture_of_other_formulas": [{"formula": "Nb", "share_of_atoms": 0.667}, {"formula": "Ti3Ru2", "space_group": "I4/mmm", "share_of_atoms": 0.222, "formation_energy_eV_per_atom": -0.688, "structure_is_from": "our own calculations"}, {"formula": "Ti4Ru", "space_group": "R-3m", "share_of_atoms": 0.111, "formation_energy_eV_per_atom": -0.348, "structure_is_by_analogy": true}], "energy_above_that_mixture_meV_per_atom": 70}, "structure": {"cell": {"a": 13.497, "b": 4.682, "c": 5.304, "beta": 112.86}, "sites": [["Ti", "4i", 0.1057, 0, 0.6879], ["Nb", "4i", 0.2213, 0, 0.3274], ["Nb", "4i", 0.3332, 0, 0.0007], ["Nb", "4i", 0.4473, 0, 0.6707], ["Ru", "2a", 0, 0, 0]], "relaxed_in": "r²SCAN", "before_relaxation": {"source": "a calculated one from the Alexandria database", "space_group": "C2/m", "cell": {"a": 13.563, "b": 4.696, "c": 5.328, "beta": 113.02}, "sites": [["Ti", "4i", 0.1062, 0, 0.685], ["Nb", "4i", 0.2215, 0, 0.3286], ["Nb", "4i", 0.3333, 0, 0.0006], ["Nb", "4i", 0.4471, 0, 0.6693], ["Ru", "2a", 0, 0, 0]]}}, "notes_on_the_results": {"notes": ["No lower state came from starting with parallel or opposed spins."]}, "run_times": {"relaxation_and_ground_state": ["The learned potential PET-MAD, first guess at the structure, which DFT may not use (9 atoms): 17 s on 4 vCPUs (AMD EPYC).", "r²SCAN single point, 17 runs (9 atoms): from 10 s (240 k-points, light settings) to 46 s (200 k-points, spin-polarised, light settings) on 4 vCPUs, summing to 6.8 min.", "r²SCAN single point, 5 runs: from 11 s (18 atoms, 100 k-points, spin-polarised, light settings) to 24 s (18 atoms, 128 k-points, spin-polarised, light settings) on 16 vCPUs (AMD EPYC), summing to 86 s.", "r²SCAN relaxation, 2 runs (9 atoms): 14 s (243 k-points, 9 steps) and 24 s (576 k-points, 6 steps) on 16 vCPUs (AMD EPYC).", "r²SCAN single point with band energies (9 atoms, 320 k-points, bands at 414 k-points): 19 s on 16 vCPUs (AMD EPYC).", "Together these used 66 vCPU-minutes."]}}